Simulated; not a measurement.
{"formula": "La2CrGa6", "space_group": "Fm-3m", "property": "electric field gradients and quadrupole couplings", "method": {"name": "r²SCAN", "program": "dft", "known_error": "In our tests on 74 crystals, none a known magnet or with a U, 83 quadrupole couplings lay typically 10% from the measured ones, but small ones can be far off, and in four salts with nearly degenerate d orbitals Fe's Mössbauer splittings were mostly 1.6 to 3 times too large."}, "notes": ["The gradients are for atoms at rest. Vzz is the tensor's principal value of largest size. A coupling is the size of eQVzz/h, for the isotope's tabulated quadrupole moment Q (Stone, IAEA, INDC(NDS)-0833, 2021).", "The gradients are those of the magnetic state, whose order, uneven filling of the orbitals or slight distortion can give a site a gradient or an asymmetry that the structure's symmetry forbids. Where it makes a site's atoms differ, the largest is given. An NQR line leaves out the hyperfine field of that order, which would split it.", "The remaining notes are on the crystal's structure and ground state.", "r²SCAN puts the magnetic metals Cr, Fe and Co too low in energy beside many of their compounds, so one that has been made can seem unstable, most of all where that element is among its competing phases.", "r²SCAN can give a metal moments that are too large, or that the real one lacks, and can choose the wrong order."], "caution": "Some of these results are doubtful; see the notes after them.", "values": {"sites": {"La": {"Vzz_1e21_V_per_m2": -0.29, "asymmetry": 0.0, "isotope": "139La", "quadrupole_coupling_size_MHz": 1.43, "highest_NQR_line_MHz": 0.307}, "Cr": {"Vzz_1e21_V_per_m2": 0.53, "asymmetry": 0.0, "isotope": "53Cr", "quadrupole_coupling_size_MHz": 1.93, "highest_NQR_line_MHz": 0.964}, "Ga": {"Vzz_1e21_V_per_m2": -1.67, "asymmetry": 0.03, "Vzz_axis": "towards a neighbouring Cr", "isotope": "69Ga", "quadrupole_coupling_size_MHz": 6.89, "highest_NQR_line_MHz": 3.44}}}, "structure": {"cell": {"a": 9.067}, "sites": [["La", "8c", 0.25, 0.25, 0.25], ["Cr", "4a", 0, 0, 0], ["Ga", "24e", 0.2897, 0, 0]], "relaxed_in": "r²SCAN", "starting_structure": "a guess, made by putting other elements into a known structure and scaling its cell"}, "ground_state": {"method": "r²SCAN", "program": "dft", "energy_above_hull_meV_per_atom": 18, "magnetic_order": "antiferromagnetic"}, "notes_on_the_results": {"notes": ["Among the atoms of Ga, Vzz lies along 3 different directions.", "By Löwdin's projections, Ga's p orbital along the axis of Vzz holds 0.74 electrons, and the two across it 0.70 each on average. These counts move charge from anions to cations, so they compare only between sites with like neighbours, and to about 0.03 electron. In our tests an imbalance of under 0.2 electron followed the gradient poorly.", "At La and Cr, a coarser mesh of k-points may change the gradient by up to a quarter, or by 0.04 × 10²¹ V/m² where it is small.", "The remaining notes are on the crystal's structure and ground state.", "In its magnetic order, a distortion strains the crystal by up to 0.5% and shifts atoms by up to 0.02 Å, which is averaged out in the structure that is given."]}, "run_times": {"this_property": ["r²SCAN single point with electric field gradients, 2 runs (18 atoms, spin-polarised): 35 s (256 k-points) and 69 s (500 k-points) on 16 vCPUs (AMD EPYC).", "r²SCAN single point (18 atoms, 256 k-points, spin-polarised): 54 s on 16 vCPUs (AMD EPYC).", "Together these used 42 vCPU-minutes."]}}